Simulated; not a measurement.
{"formula": "Sn3GeO8", "space_group": "Immm", "property": "phonon spectrum", "method": {"name": "harmonic phonons by finite displacements in r²SCAN", "program": "The DFT code for the forces and phonopy 4.13 for the interpolation, with our own scripts for the force constants and sums", "known_error": "In our tests of r²SCAN on insulators without moments, the highest optical frequency at Γ, without any longitudinal shift, was typically 1.3% from the measured one (91 crystals) and the entropy at 298 K 1.2% (62), with nine in ten within about 6 and 4%, but one soft polar mode was 30% too low."}, "notes": ["The force constants are from frozen waves at 5 distinct wavevectors, on a superlattice that is at least 11 Å across.", "The LO–TO splitting is from Born charges and ε∞ found by perturbation theory with r²SCAN.", "The sums over the modes are given whether or not the crystal survives to each temperature, and leave out anharmonicity and thermal expansion.", "An instability between the calculated wavevectors could be missed, as could a weak one to a uniform strain.", "The Debye temperature is that of a Debye spectrum with the same mean frequency, and can lie far from the usual one, which rests on the sound waves.", "The dispersion's lines are in the reciprocal axes of the conventional cell, and run from Γ up to the wave that doubles the primitive cell. A point with * is interpolated, which is least sure for the lowest branches, and can make a real mode imaginary. At ζ = 0 the longitudinal modes have their shift for that direction.", "Wavevectors q are in the reciprocal axes of the conventional cell.", "The values leave out spin–orbit coupling.", "The remaining notes are on the crystal's structure and ground state.", "The gap of an oxide of Zn, Cd, In or tetravalent Sn in r²SCAN is often half the real one."], "structure": {"cell": {"a": 6.239, "b": 6.609, "c": 6.627}, "sites": [["Sn", "2a", 0, 0, 0], ["Sn", "4f", 0.2494, 0.5, 0], ["Ge", "2b", 0, 0.5, 0.5], ["O", "4g", 0, 0.3028, 0], ["O", "4h", 0, 0.2028, 0.5], ["O", "8m", 0.2675, 0, 0.1874]], "relaxed_in": "r²SCAN", "starting_structure": "an ordered model of a disordered alloy, made by putting other elements into a structure from the Materials Project or the Crystallography Open Database and relaxing it with the learned potential PET-OMat"}, "values": {"has_imaginary_modes": false, "highest_frequency_cm-1": 812, "optical_frequencies_at_gamma_cm-1": [105, 125, 129, 161, 194, 221, 240, 248, 261, 263, 272, 288, 293, 303, 322, 347, 395, 436, 455, 500, 503, 537, 551, 551, 558, 581, 594, 608, 633, 675, 729, 741, 801], "frequencies_at_zone_boundary_cm-1": {"q = (0, 0, 1)": [83, 90, 122, 133, 138, 165, 176, 200, 240, 246, 251, 261, 269, 296, 303, 315, 315, 332, 359, 374, 442, 493, 508, 537, 548, 551, 552, 597, 598, 599, 644, 677, 682, 720, 764, 798], "q = (1/2, 1/2, 0)": [90, 108, 137, 142, 168, 177, 177, 213, 227, 237, 252, 257, 259, 281, 281, 282, 307, 326, 341, 351, 447, 492, 504, 517, 545, 555, 563, 586, 599, 605, 646, 647, 726, 736, 754, 801], "q = (1/2, 0, 1/2)": [95, 114, 145, 154, 156, 191, 204, 205, 229, 239, 243, 245, 246, 271, 279, 291, 299, 304, 337, 360, 465, 493, 505, 516, 542, 560, 568, 570, 570, 644, 654, 675, 692, 734, 753, 796], "q = (0, 1/2, 1/2)": [119, 119, 132, 142, 158, 160, 164, 183, 197, 211, 242, 251, 268, 283, 287, 290, 347, 358, 369, 377, 430, 461, 462, 499, 536, 546, 555, 595, 598, 618, 654, 677, 685, 727, 782, 807]}, "dispersion_cm-1": {"(ζ, 0, 0)": {"ζ = 0": [0, 0, 0, 105, 125, 129, 161, 194, 221, 240, 248, 261, 263, 272, 288, 293, 303, 322, 347, 395, 436, 500, 503, 537, 551, 551, 554, 574, 594, 608, 633, 675, 703, 729, 742, 801], "ζ = 1/2*": [88, 96, 110, 116, 183, 205, 205, 216, 235, 239, 243, 245, 249, 262, 279, 284, 285, 316, 328, 373, 486, 502, 517, 538, 556, 557, 563, 575, 586, 588, 639, 673, 690, 734, 754, 799], "ζ = 1": [83, 90, 122, 133, 138, 165, 176, 200, 240, 246, 251, 261, 269, 296, 303, 315, 315, 332, 359, 374, 442, 493, 508, 537, 548, 551, 552, 597, 598, 599, 644, 677, 682, 720, 764, 798]}, "(0, ζ, 0)": {"ζ = 0": [0, 0, 0, 105, 125, 129, 161, 194, 222, 240, 248, 261, 272, 280, 293, 303, 322, 347, 395, 404, 436, 455, 500, 503, 551, 551, 558, 564, 581, 594, 608, 633, 729, 741, 790, 801], "ζ = 1/2*": [60, 95, 130, 144, 144, 169, 183, 183, 187, 209, 249, 254, 270, 289, 289, 306, 341, 346, 382, 383, 440, 454, 471, 527, 546, 551, 562, 574, 598, 619, 625, 649, 705, 731, 775, 812], "ζ = 1": [83, 90, 122, 133, 138, 165, 176, 200, 240, 246, 251, 261, 269, 296, 303, 315, 315, 332, 359, 374, 442, 493, 508, 537, 548, 551, 552, 597, 598, 599, 644, 677, 682, 720, 764, 798]}, "(0, 0, ζ)": {"ζ = 0": [0, 0, 0, 105, 125, 131, 161, 194, 221, 248, 252, 263, 272, 288, 293, 303, 322, 347, 355, 395, 436, 455, 500, 503, 537, 551, 558, 563, 581, 608, 633, 675, 729, 737, 741, 801], "ζ = 1/2*": [56, 84, 122, 144, 146, 161, 177, 179, 212, 228, 250, 263, 280, 281, 294, 300, 319, 355, 359, 376, 428, 482, 499, 505, 515, 544, 565, 579, 603, 611, 648, 678, 698, 730, 766, 798], "ζ = 1": [83, 90, 122, 133, 138, 165, 176, 200, 240, 246, 251, 261, 269, 296, 303, 315, 315, 332, 359, 374, 442, 493, 508, 537, 548, 551, 552, 597, 598, 599, 644, 677, 682, 720, 764, 798]}}, "density_of_states": {"bin_width_cm-1": 50, "percent_of_modes": [0, 2, 9, 9, 9, 13, 8, 4, 1, 5, 9, 8, 6, 5, 4, 4, 1]}, "mean_frequency_cm-1": 397, "mean_frequency_by_element_cm-1": {"Sn": 218, "Ge": 258, "O": 482}, "debye_temperature_of_the_mean_frequency_K": 762, "widest_gap_cm-1": 23, "branch_groups": [{"branches": 20, "range_cm-1": [0, 404], "kinetic_energy_percent": {"O": 44, "Sn": 42, "Ge": 14}}, {"branches": 16, "range_cm-1": [427, 812], "kinetic_energy_percent": {"O": 95}}], "zero_point_energy_meV_per_atom": 73.9, "vibrational_free_energy_meV_per_atom": {"50 K": 74, "100 K": 73, "200 K": 66, "298 K": 52, "600 K": -26, "1000 K": -183}, "vibrational_entropy_J_per_K_mol_atoms": {"50 K": 0.7, "100 K": 3.5, "200 K": 10.4, "298 K": 16.9, "600 K": 31.4, "1000 K": 43.4}, "isochoric_heat_capacity_J_per_K_mol_atoms": {"50 K": 1.9, "100 K": 6.6, "200 K": 13.9, "298 K": 18.1, "600 K": 22.8, "1000 K": 24.1}, "isochoric_specific_heat_at_298_K_J_per_g_K": 0.391, "mean_on_site_force_constant_N_per_m": {"Sn": 442, "Ge": 343, "O": 252}, "rms_displacement_along_one_axis_at_298_K_Å": {"Sn": 0.054, "Ge": 0.056, "O": 0.072}, "rms_displacement_along_one_axis_at_0_K_Å": {"Sn": 0.029, "Ge": 0.033, "O": 0.052}, "rms_displacement_by_axis_at_298_K_Å": {"Sn": {"a": 0.047, "b": 0.058, "c": 0.058}, "Ge": {"a": 0.049, "b": 0.062, "c": 0.057}, "O": {"a": 0.061, "b": 0.076, "c": 0.078}}}, "ground_state": {"method": "r²SCAN", "program": "dft", "energy_above_hull_meV_per_atom": 35, "magnetic_order": "none"}, "notes_on_the_results": {"notes": ["The optical frequencies at Γ are without the shift of the longitudinal modes, which takes none above the highest.", "The zone's boundary is listed only where a wave doubles the cell. The softest mode there has 85% of its kinetic energy on Sn, and moves the atoms mostly along c. Sn moves furthest."]}, "run_times": {"this_property": ["r²SCAN single point (12 atoms, 6×6×6 k-mesh): 12 s on 4 vCPUs (AMD EPYC).", "r²SCAN single point, 55 runs: from 7 s (12 atoms, 6×6×6 k-mesh) to 23 s (24 atoms, 108 k-points) on 16 vCPUs (AMD EPYC), summing to 13 min.", "r²SCAN DFPT permittivity and Born charges with their ground state (12 atoms, 108 k-points, further k-points of its own for the field's response): 31 s on 16 vCPUs (AMD EPYC).", "phonopy, phonon spectrum and thermal properties from given force constants (12 atoms): 3 s on 4 vCPUs (AMD EPYC).", "phonopy, phonon density of states from given force constants (12 atoms): 2 s on 4 vCPUs (AMD EPYC).", "phonopy, phonon dispersion from given force constants (12 atoms): 2 s on 4 vCPUs (AMD EPYC).", "Together these used 3.6 vCPU-hours."]}}